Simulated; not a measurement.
{"subject": "A step of wet etching: the Ge–Si bond of Ge(OH)₃–SiH₃, attacked in water by OH⁻ with N(CH₃)₄⁺, with 3 further water molecules", "context": "The cluster is a free molecule that stands for one site of SiGe, with no lattice to hold it. The etchant is met in concentrated TMAH. Clusters and etchants are crossed systematically, so this needn't be a workable etch, and one step's rate isn't a film's etch rate.", "cluster_smiles": "[OH][Ge:1]([OH])([OH])[SiH3:2]", "etchant_smiles": "[OH-:3].C[N+](C)(C)C", "numbered_atoms": "1 is the centre, 2 leaves it, and 3 or an atom like it attacks. Protons on N, O, S and halogens are free to move, so the names are of the starting forms.", "total_charge": 0, "method": {"search": "A learned potential (OrbMol-v2), with a correction for the solvent that we fitted to DFT, searched at random for the complexes, intermediates and saddles, with protons passing directly or by way of the other molecules. It kept only paths on which the named etchant breaks the named bond, though a water may bind the centre too, and which leave the cluster's other bonds whole. So an attack by another of the molecules, on another bond or on a capping group may be faster. Most of that search ran on a quicker network that we taught to copy the potential, which then refined the lowest. All structures are closed shells, so no path by way of radicals, or of the solid's own electrons and holes, was searched.", "structures_and_vibrations": "B3LYP-D4 in PySCF, in a C-PCM continuum of water with SMD's radii (but at least 2 Å for metals), then converged the lowest candidates, followed each saddle downhill to both its ends by relaxations in short steps, and gave the vibrations, by differences of its forces. Its basis is def2-SVP on H to F, and def2-TZVP on heavier atoms without the main groups' f functions, with diffuse functions on N, chalcogens and halogens. Every structure, vibration and energy here is from DFT or beyond. ", "energies": "Final energies are single points by PySCF, in the def2-TZVPD basis with density fitting, in SMD's continuum of water at 25 °C, with SMD18's radii for Br and I and at least 2 Å for each metal. Elements past Kr have def2's scalar-relativistic core potentials, and there is no other relativity, no spin–orbit coupling and no counterpoise correction. The second continuum is C-PCM, with 1.2 times the van der Waals radii (1.32 Å for H, and at least 2.4 Å for metals) and no surface tensions. The values in a vacuum are on the same structures. There most ions with two or more negative charges don't bind their last electrons, which only the basis holds in. CCSD(T) is a composite estimate of its basis limit in a vacuum, with ωB97M-V's solvation energy added: Hartree–Fock in quadruple zeta, MP2's correlation extrapolated from triple and quadruple zeta (both by PySCF), and Psi4's DLPNO-CCSD(T) less its local MP2 in triple zeta, with its normal cut-offs, but for a tight one on pairs and looser ones on triples. The bases are jun-cc-pV(n+d)Z for H, B to F and Al to Cl, cc-pwCVnZ for the d block, and aug-cc-pwCVnZ less its highest diffuse shell for the heavier p block, with core potentials from Cu on. The d block's outer cores and the heavier p block's d shells are correlated, and other cores are frozen. On 14 small reactions of ours, the local approximation was 0.014 eV (0.6% of their mean size) from canonical CCSD(T) on average, and at most 0.04 eV (3%), and bound every complex a little too weakly.", "charges_and_bond_orders": "Charges, Wiberg's bond orders (both in intrinsic atomic orbitals) and frontier levels are ωB97M-V's in SMD. Atoms are numbered by their lines in that point's own structure, and angles are in degrees.", "free_energies": "A free energy adds to each method's energy the zero-point and thermal terms of a rigid rotor and harmonic oscillator, with Grimme's free-rotor entropy for soft modes, at 1 mol/L. Each state is the lowest arrangement that was found for it, with no symmetry number or entropy of conformers, so values are for one bond. Changes of conformer and of hydrogen bonds, the moves of protons away from an intermediate's centre or within the reactants' and products' complexes, and a metal's uptake of water are all taken to be fast.", "barriers_and_rates": "The barrier is the largest rise in free energy along the path, from the separate reactants, their complex, or any intermediate that is reached before that rise's top. B3LYP-D4, with estimated thermal terms, judges which minima off the path are so reached. But where such a minimum seemed deep enough to raise the barrier, and its way in lay within about 30 kJ/mol of that top, ωB97M-V at 25 °C settles it for all methods. Every method's barrier is along the path that is lowest by ωB97M-V, which needn't be its own lowest. Rates are Eyring's, with no tunnelling or recrossing. The continuum is that of pure water at 25 °C at every temperature, which is a rough stand-in for a hot or concentrated bath, and its own entropy is counted in the energy. Bringing molecules together costs a gas's entropy here, so a barrier from the separate reactants probably grows too fast with temperature, by roughly 15 kJ/mol in 100 K, and these rates give no reliable activation energy."}, "known_errors": "These calculations missed their check against measurements, in every method. On 31 measured rates of molecules in water, ωB97M-V's barriers are 13 kJ/mol (17%) off on average, which is over a hundredfold in rate. It orders 49 of 53 clearly different pairs of molecules' rates rightly, but its differences are about as far off as the measured ones are large. Against 19 etch rates of Si, Ge and their compounds, each taken as one site's barrier, it's 27 kJ/mol (30%) off, and orders only 16 of 21 clear pairs rightly, so it doesn't predict selectivities. Its 22 activation energies are 30 kJ/mol (51%) too low on average. No molecule tested an oxidation, fluoride's attack on Si, or any bond of Si or Ge but Si–O, and nothing tested HfO₂, ZrO₂, a low-k film or any III–V compound but AlN. For bonds of Ge, ωB97M-V rightly makes SiGe slower than Si in TMAH, but with a barrier 40 kJ/mol (46%) too high. That of Ge in H₂O₂ is 57 (83%) too high, which wrongly makes it slower than Si there, though it really etches far faster. Water's own path also runs in such a bath, so a barrier above water's doesn't mean that this etchant slows the step. In our own tests, three new searches in place of the one, with an earlier and less thorough way of following them up, moved 102 barriers by 4 kJ/mol (6%) on average, 13 of them by over 10, and by at most 26. Converging and vibrating the structures again in a triple-zeta basis on every atom moved 21 smaller cases' barriers by 1.2 kJ/mol (1.4%) on average, and by at most 4. The forces leave out the grid's response. Adding it, on a finer grid, moved 34 structures' free energies by 0.3 kJ/mol on average (0.4% of a typical barrier), and by at most 3.", "separate_reactants": {"about": "The zero of every level is the cluster alone at 1 mol/L, and the etchant together with its waters at 1 mol/L, each in the continuum. That leaves out the coming together of C₄H₁₂N⁺ and OH⁻ from a dilute bath, whose free energy is +6 kJ/mol by ωB97M-V at 1 mol/L, from three waters round each.", "cluster": {"centre": "Ge2", "centre's_charge": 1.35, "centre's_neighbours": [{"atoms": "Ge2–Si5", "group": "SiH₃, which leaves", "length_ang": 2.4, "bond_order": 0.9, "charge": 0.41}, {"atoms": "Ge2–O1", "group": "OH", "length_ang": 1.802, "bond_order": 0.75, "charge": -0.89, "hydrogen_bonds_accepted": 0, "angle_from_the_leaving_atom": 115}, {"atoms": "Ge2–O3", "group": "OH", "length_ang": 1.795, "bond_order": 0.76, "charge": -0.88, "hydrogen_bonds_accepted": 0, "angle_from_the_leaving_atom": 117}, {"atoms": "Ge2–O4", "group": "OH", "length_ang": 1.808, "bond_order": 0.73, "charge": -0.89, "hydrogen_bonds_accepted": 0, "angle_from_the_leaving_atom": 114}], "highest_filled_eV": -10.209, "lowest_empty_eV": 0.716}, "etchant_with_its_waters": {"molecules": "C₄H₁₂N⁺ + OH⁻ + 3 H₂O", "highest_filled_eV": -9.823}}, "mechanism": "associative: the centre takes a new group, and the bond breaks afterwards", "lowest_path_found": [{"point": "the reactants' complex", "molecules": "GeSiH₅O₃⁻ + C₄H₁₂N⁺ + 4 H₂O", "free_energy_at_25_C_kJ_per_mol": {"ωB97M-V": -8.1, "PBE0-D3(BJ)": -10.1, "r²SCAN-D4": -12.3, "LC-ωPBE-D3(BJ)": -7.4, "ωB97M-V in C-PCM": -16.7}, "energy_without_thermal_terms_by_ωB97M-V_kJ_per_mol": -69.2, "centre": "Ge2", "centre's_charge": 1.29, "centre's_neighbours": [{"atoms": "Ge2–Si5", "group": "SiH₃, which leaves", "length_ang": 2.398, "bond_order": 0.91, "charge": 0.37}, {"atoms": "Ge2–O1", "group": "OH", "length_ang": 1.833, "bond_order": 0.69, "charge": -0.91, "hydrogen_bonds_accepted": 0, "angle_from_the_leaving_atom": 112}, {"atoms": "Ge2–O3", "group": "O", "length_ang": 1.743, "bond_order": 0.93, "charge": -0.97, "hydrogen_bonds_accepted": 3, "angle_from_the_leaving_atom": 116}, {"atoms": "Ge2–O4", "group": "OH", "length_ang": 1.813, "bond_order": 0.74, "charge": -0.91, "hydrogen_bonds_accepted": 0, "angle_from_the_leaving_atom": 107}], "imaginary_modes_counted_as_real_per_cm": ["48i", "26i"]}, {"point": "saddle 1", "what": "Between the two ends of its descents, Ge2–O6 forms.", "unstable_mode_per_cm": "83i", "that_mode_mostly_changes": ["Ge2–O6"], "free_energy_at_25_C_kJ_per_mol": {"ωB97M-V": 21.4, "PBE0-D3(BJ)": 24.8, "r²SCAN-D4": 18.6, "LC-ωPBE-D3(BJ)": 27.6, "ωB97M-V in C-PCM": 6.6}, "energy_without_thermal_terms_by_ωB97M-V_kJ_per_mol": -47.7, "centre": "Ge2", "centre's_charge": 1.31, "centre's_neighbours": [{"atoms": "Ge2–Si5", "group": "SiH₃, which leaves", "length_ang": 2.383, "bond_order": 0.9, "charge": 0.39}, {"atoms": "Ge2–O1", "group": "OH", "length_ang": 1.836, "bond_order": 0.68, "charge": -0.91, "hydrogen_bonds_accepted": 0, "angle_from_the_leaving_atom": 111}, {"atoms": "Ge2–O3", "group": "OH", "length_ang": 1.816, "bond_order": 0.72, "charge": -0.9, "hydrogen_bonds_accepted": 0, "angle_from_the_leaving_atom": 118}, {"atoms": "Ge2–O4", "group": "OH", "length_ang": 1.798, "bond_order": 0.76, "charge": -0.9, "hydrogen_bonds_accepted": 0, "angle_from_the_leaving_atom": 119}, {"atoms": "Ge2–O6", "group": "OH", "length_ang": 2.567, "bond_order": 0.16, "charge": -0.93, "hydrogen_bonds_accepted": 2, "angle_from_the_leaving_atom": 76}]}, {"point": "intermediate 1", "what": "an adduct", "molecules": "GeSiH₇O₄⁻ + C₄H₁₂N⁺ + 3 H₂O", "free_energy_at_25_C_kJ_per_mol": {"ωB97M-V": -0.6, "PBE0-D3(BJ)": 7.0, "r²SCAN-D4": 0.2, "LC-ωPBE-D3(BJ)": 6.6, "ωB97M-V in C-PCM": -8.7}, "energy_without_thermal_terms_by_ωB97M-V_kJ_per_mol": -76.3, "centre": "Ge2", "centre's_charge": 1.31, "centre's_neighbours": [{"atoms": "Ge2–Si5", "group": "SiH₃, which leaves", "length_ang": 2.407, "bond_order": 0.89, "charge": 0.35}, {"atoms": "Ge2–O1", "group": "OH", "length_ang": 1.836, "bond_order": 0.68, "charge": -0.86, "hydrogen_bonds_accepted": 1, "angle_from_the_leaving_atom": 126}, {"atoms": "Ge2–O3", "group": "OH", "length_ang": 1.987, "bond_order": 0.49, "charge": -0.9, "hydrogen_bonds_accepted": 1, "angle_from_the_leaving_atom": 95}, {"atoms": "Ge2–O4", "group": "OH", "length_ang": 1.834, "bond_order": 0.69, "charge": -0.91, "hydrogen_bonds_accepted": 0, "angle_from_the_leaving_atom": 122}, {"atoms": "Ge2–O13", "group": "OH", "length_ang": 1.943, "bond_order": 0.53, "charge": -0.9, "hydrogen_bonds_accepted": 1, "angle_from_the_leaving_atom": 88}]}, {"point": "saddle 2", "what": "Between the two ends of its descents, Ge2–Si5 breaks.", "unstable_mode_per_cm": "49i", "that_mode_mostly_changes": ["Ge2–Si5"], "free_energy_at_25_C_kJ_per_mol": {"ωB97M-V": 72.6, "PBE0-D3(BJ)": 72.5, "r²SCAN-D4": 74.5, "LC-ωPBE-D3(BJ)": 87.1, "ωB97M-V in C-PCM": 57.4}, "energy_without_thermal_terms_by_ωB97M-V_kJ_per_mol": 1.9, "centre": "Ge2", "centre's_charge": 1.74, "centre's_neighbours": [{"atoms": "Ge2–Si5", "group": "SiH₃, which leaves", "length_ang": 3.61, "bond_order": 0.09, "charge": -0.32}, {"atoms": "Ge2–O1", "group": "OH", "length_ang": 1.796, "bond_order": 0.71, "charge": -0.84, "hydrogen_bonds_accepted": 1, "angle_from_the_leaving_atom": 74}, {"atoms": "Ge2–O3", "group": "OH", "length_ang": 1.761, "bond_order": 0.82, "charge": -0.89, "hydrogen_bonds_accepted": 0, "angle_from_the_leaving_atom": 178}, {"atoms": "Ge2–O4", "group": "OH", "length_ang": 1.781, "bond_order": 0.77, "charge": -0.86, "hydrogen_bonds_accepted": 0, "angle_from_the_leaving_atom": 79}, {"atoms": "Ge2–O6", "group": "OH", "length_ang": 1.791, "bond_order": 0.73, "charge": -0.84, "hydrogen_bonds_accepted": 1, "angle_from_the_leaving_atom": 70}], "other_imaginary_modes_counted_as_real_per_cm": ["12i"]}, {"point": "intermediate 2", "what": "an intermediate with the bond broken and a new group on the centre", "molecules": "GeH₄O₄ + C₄H₁₂N⁺ + SiH₃⁻ + 3 H₂O", "free_energy_at_25_C_kJ_per_mol": {"ωB97M-V": 67.1, "PBE0-D3(BJ)": 67.3, "r²SCAN-D4": 66.7, "LC-ωPBE-D3(BJ)": 81.6, "ωB97M-V in C-PCM": 55.7}, "energy_without_thermal_terms_by_ωB97M-V_kJ_per_mol": 2.2, "centre": "Ge2", "centre's_charge": 1.77, "centre's_neighbours": [{"atoms": "Ge2–Si5", "group": "SiH₃, which leaves", "length_ang": 4.158, "bond_order": 0, "charge": -0.27}, {"atoms": "Ge2–O1", "group": "OH", "length_ang": 1.795, "bond_order": 0.71, "charge": -0.84, "hydrogen_bonds_accepted": 1, "angle_from_the_leaving_atom": 81}, {"atoms": "Ge2–O3", "group": "OH", "length_ang": 1.762, "bond_order": 0.82, "charge": -0.89, "hydrogen_bonds_accepted": 0, "angle_from_the_leaving_atom": 158}, {"atoms": "Ge2–O4", "group": "OH", "length_ang": 1.78, "bond_order": 0.77, "charge": -0.87, "hydrogen_bonds_accepted": 0, "angle_from_the_leaving_atom": 87}, {"atoms": "Ge2–O6", "group": "OH", "length_ang": 1.768, "bond_order": 0.79, "charge": -0.87, "hydrogen_bonds_accepted": 1, "angle_from_the_leaving_atom": 47}], "imaginary_modes_counted_as_real_per_cm": ["17i"]}, {"point": "saddle 3", "what": "Between the two ends of its descents, H21 moves from O6 to Si5.", "unstable_mode_per_cm": "989i", "that_mode_mostly_changes": ["O6–H21", "Si5–H21"], "free_energy_at_25_C_kJ_per_mol": {"ωB97M-V": 72.8, "PBE0-D3(BJ)": 69.3, "r²SCAN-D4": 62.1, "LC-ωPBE-D3(BJ)": 83.0, "ωB97M-V in C-PCM": 64.2}, "energy_without_thermal_terms_by_ωB97M-V_kJ_per_mol": 15.9, "centre": "Ge2", "centre's_charge": 1.75, "centre's_neighbours": [{"atoms": "Ge2–Si5", "group": "SiH₃, which leaves", "length_ang": 4.19, "bond_order": 0, "charge": -0.07}, {"atoms": "Ge2–O1", "group": "OH", "length_ang": 1.807, "bond_order": 0.69, "charge": -0.85, "hydrogen_bonds_accepted": 1, "angle_from_the_leaving_atom": 105}, {"atoms": "Ge2–O3", "group": "OH", "length_ang": 1.769, "bond_order": 0.8, "charge": -0.9, "hydrogen_bonds_accepted": 0, "angle_from_the_leaving_atom": 148}, {"atoms": "Ge2–O4", "group": "OH", "length_ang": 1.787, "bond_order": 0.76, "charge": -0.88, "hydrogen_bonds_accepted": 0, "angle_from_the_leaving_atom": 80}, {"atoms": "Ge2–O6", "group": "OH", "length_ang": 1.75, "bond_order": 0.85, "charge": -0.92, "hydrogen_bonds_accepted": 1, "angle_from_the_leaving_atom": 40}], "other_changing_bonds": [{"atoms": "Si5–H21", "length_ang": 1.897, "bond_order": 0.49}, {"atoms": "O6–H21", "length_ang": 1.181, "bond_order": 0.44}]}, {"point": "the products' complex", "molecules": "GeH₃O₄⁻ + C₄H₁₂N⁺ + SiH₄ + 3 H₂O", "free_energy_at_25_C_kJ_per_mol": {"ωB97M-V": -33.4, "PBE0-D3(BJ)": -19.2, "r²SCAN-D4": -31.2, "LC-ωPBE-D3(BJ)": -25.7, "ωB97M-V in C-PCM": -39.5}, "energy_without_thermal_terms_by_ωB97M-V_kJ_per_mol": -84.3, "centre": "Ge2", "centre's_charge": 1.7, "centre's_neighbours": [{"atoms": "Ge2–Si5", "group": "SiH₄, which leaves", "length_ang": 4.673, "bond_order": 0, "charge": 0.58}, {"atoms": "Ge2–O1", "group": "O", "length_ang": 1.719, "bond_order": 0.99, "charge": -1.01, "hydrogen_bonds_accepted": 2}, {"atoms": "Ge2–O3", "group": "OH", "length_ang": 1.81, "bond_order": 0.7, "charge": -0.9, "hydrogen_bonds_accepted": 0}, {"atoms": "Ge2–O4", "group": "OH", "length_ang": 1.784, "bond_order": 0.76, "charge": -0.91, "hydrogen_bonds_accepted": 0}, {"atoms": "Ge2–O6", "group": "OH", "length_ang": 1.803, "bond_order": 0.71, "charge": -0.9, "hydrogen_bonds_accepted": 0}]}], "barrier": {"at_25_C_kJ_per_mol": {"ωB97M-V": 80.9, "PBE0-D3(BJ)": 82.6, "r²SCAN-D4": 86.8, "LC-ωPBE-D3(BJ)": 94.5, "ωB97M-V in C-PCM": 80.9}, "range_over_the_methods_kJ_per_mol": 13.6, "that_range_as_percent_of_ωB97M-V's_barrier": 17, "by_ωB97M-V_it_runs": "from the reactants' complex to saddle 3", "its_parts_by_ωB97M-V_kJ_per_mol": {"energy_in_a_vacuum": 91.1, "the_continuum": -6.0, "zero_point_energy": -10.8, "thermal_enthalpy": -4.4, "minus_T_times_entropy": 11.1}, "the_same_rise_by_the_structures'_B3LYP-D4_kJ_per_mol": 101.4}, "rates": [{"celsius": 25, "barrier_by_ωB97M-V_kJ_per_mol": 80.9, "log10_of_the_rate_per_second_with_1_mol_per_L_of_etchant_with_its_parts_together": {"ωB97M-V": -1.4, "PBE0-D3(BJ)": -1.7, "r²SCAN-D4": -2.4, "LC-ωPBE-D3(BJ)": -3.8, "ωB97M-V in C-PCM": -1.4}}, {"celsius": 80, "barrier_by_ωB97M-V_kJ_per_mol": 83.8, "log10_of_the_rate_per_second_with_1_mol_per_L_of_etchant_with_its_parts_together": {"ωB97M-V": 0.5, "PBE0-D3(BJ)": 0.5, "r²SCAN-D4": -0.2, "LC-ωPBE-D3(BJ)": -1.7, "ωB97M-V in C-PCM": 0.7}}], "net_reaction": {"about": "That bond's reaction with the neutral reagent, between separate molecules in the continuum with no explicit water, each at 1 mol/L but for water, which is pure. Against eight measured equilibria, ωB97M-V's net reactions are 28 kJ/mol (109%) too favourable for the four in which HF replaces a borate's OH, and 6 (47%) off on average for the rest.", "smiles": "O + [OH][Ge]([OH])([OH])[SiH3] >> [OH][Ge]([OH])([OH])[OH] + [SiH4]", "free_energy_at_25_C_kJ_per_mol": {"ωB97M-V": -31.9, "PBE0-D3(BJ)": -18.5, "r²SCAN-D4": -29.5, "LC-ωPBE-D3(BJ)": -26.4, "CCSD(T)": -27.9, "ωB97M-V in C-PCM": -35.8}, "energy_without_thermal_terms_by_ωB97M-V_kJ_per_mol": -16.1}, "starts_in_the_search": 8140, "series": ["Ge–SiH₃, with OH or SiH₃ on the centre, in which what changes is the number of SiH₃ groups on the centre", "Ge–SiH₃, with H or OH on the centre, in which what changes is the number of OH groups on the centre", "Ge–SiH₃, with OH or F on the centre, in which what changes is the number of F groups on the centre", "M(OH)₃–M′H₃, in which what changes is the elements M and M′", "Ge(OH)₃–SiH₃ with each etchant"], "structures_ang": {"the separate cluster": ["O -1.385 -1.308 1.090", "Ge -0.523 0.125 0.419", "O -1.978 1.059 -0.066", "O 0.119 1.086 1.810", "Si 1.091 -0.348 -1.293", "H -0.780 -2.038 1.298", "H -1.753 1.912 -0.469", "H 1.022 0.824 2.055", "H 0.416 -1.147 -2.342", "H 2.199 -1.111 -0.672", "H 1.572 0.945 -1.831"], "the reactants' complex": ["O -3.595 0.352 1.872", "Ge -1.818 0.321 1.424", "O -1.598 -1.236 0.673", "O -1.590 1.688 0.256", "Si -0.422 0.776 3.321", "O 0.103 -2.801 1.956", "C 3.642 0.571 -1.481", "N 2.233 0.663 -0.979", "C 1.853 -0.624 -0.311", "C 2.124 1.788 0.007", "C 1.306 0.920 -2.130", "O -1.412 -1.467 -1.909", "O -2.388 1.025 -2.327", "O -3.605 -2.976 0.708", "H -3.851 1.197 2.275", "H -0.526 -2.194 1.459", "H -1.916 1.471 -0.651", "H 0.996 0.556 2.949", "H -0.605 2.182 3.762", "H -0.796 -0.141 4.426", "H 0.967 -2.369 1.889", "H 4.304 0.384 -0.627", "H 3.702 -0.255 -2.199", "H 3.901 1.520 -1.966", "H 0.816 -0.547 0.034", "H 1.948 -1.436 -1.040", "H 2.527 -0.788 0.538", "H 1.087 1.844 0.354", "H 2.411 2.719 -0.496", "H 2.799 1.582 0.846", "H 1.390 0.086 -2.836", "H 0.285 0.992 -1.743", "H 1.603 1.861 -2.610", "H -1.475 -1.387 -0.898", "H -2.021 -2.183 -2.143", "H -2.086 0.080 -2.270", "H -3.352 0.978 -2.412", "H -2.869 -2.294 0.731", "H -4.071 -2.859 1.548"], "saddle 1": ["O 2.514 -1.330 1.006", "Ge 1.630 0.230 1.401", "O 3.043 1.153 2.071", "O 1.341 0.663 -0.320", "Si -0.232 -0.174 2.832", "O 0.691 2.577 1.846", "C -0.683 -3.066 -0.089", "N -1.273 -2.424 -1.308", "C -2.373 -3.289 -1.846", "C -0.207 -2.262 -2.350", "C -1.826 -1.078 -0.948", "O 2.095 4.469 0.772", "O -0.755 2.522 -0.312", "O 0.613 4.737 -1.497", "H 2.738 -1.829 1.806", "H 2.669 2.026 2.290", "H 1.564 3.726 1.236", "H -1.470 0.275 2.154", "H -0.030 0.572 4.096", "H -0.347 -1.624 3.139", "H 0.332 2.802 2.716", "H -0.310 -4.059 -0.364", "H 0.139 -2.440 0.272", "H -1.466 -3.150 0.674", "H -2.797 -2.802 -2.732", "H -1.950 -4.265 -2.111", "H -3.138 -3.403 -1.069", "H -0.656 -1.800 -3.237", "H 0.193 -3.253 -2.595", "H 0.581 -1.620 -1.941", "H -1.009 -0.459 -0.563", "H -2.599 -1.213 -0.182", "H -2.255 -0.626 -1.850", "H 1.230 4.672 -0.721", "H 2.978 4.098 0.627", "H -0.314 2.613 0.596", "H 0.596 1.300 -0.420", "H 1.140 4.453 -2.260", "H -0.398 3.280 -0.820"], "intermediate 1": ["O 0.248 -1.990 0.136", "Ge 2.013 -1.510 0.294", "O 1.743 -1.087 2.217", "O 3.036 -2.934 0.834", "Si 2.972 0.624 -0.270", "O 0.948 -0.805 -3.489", "C -0.738 1.618 1.348", "N -1.662 1.590 0.168", "C -0.864 1.404 -1.088", "C -2.630 0.455 0.318", "C -2.415 2.884 0.093", "O -1.235 -2.058 -2.184", "O 2.297 -2.055 -1.549", "O -0.743 -1.700 2.897", "H -0.232 -1.894 0.980", "H 1.839 -0.138 2.386", "H 3.096 -2.909 1.801", "H 2.723 1.631 0.793", "H 4.441 0.447 -0.417", "H 2.426 1.133 -1.553", "H 0.970 0.141 -3.282", "H -1.336 1.752 2.256", "H -0.194 0.668 1.387", "H -0.038 2.453 1.222", "H -0.332 0.450 -1.021", "H -1.553 1.395 -1.940", "H -0.155 2.236 -1.175", "H -2.061 -0.479 0.375", "H -3.206 0.609 1.237", "H -3.292 0.446 -0.555", "H -2.992 3.005 1.018", "H -1.693 3.701 -0.017", "H -3.086 2.846 -0.773", "H -0.601 -1.592 -2.769", "H -0.758 -2.062 -1.321", "H 2.099 -2.995 -1.682", "H 1.488 -1.236 -2.764", "H -0.744 -2.573 3.315", "H 0.224 -1.471 2.776"], "saddle 2": ["O 2.283 -0.216 1.492", "Ge 2.147 1.575 1.448", "O 1.832 2.098 3.100", "O 3.694 2.378 1.083", "Si 2.673 0.552 -1.974", "O 0.787 2.127 0.421", "C -1.632 0.363 -1.887", "N -1.525 -1.070 -1.463", "C -0.863 -1.151 -0.120", "C -2.895 -1.671 -1.381", "C -0.706 -1.825 -2.466", "O 0.338 -1.481 3.013", "O -0.537 1.025 3.847", "O -1.720 2.106 1.580", "H 2.345 -0.538 0.572", "H 0.967 1.735 3.440", "H 3.943 2.211 0.157", "H 2.891 -0.942 -2.178", "H 4.054 1.020 -2.416", "H 1.937 0.825 -3.279", "H 0.992 1.759 -0.474", "H -2.112 0.398 -2.872", "H -2.236 0.902 -1.148", "H -0.623 0.787 -1.937", "H -1.475 -0.606 0.607", "H -0.781 -2.206 0.165", "H 0.130 -0.694 -0.194", "H -3.362 -1.610 -2.372", "H -3.480 -1.104 -0.647", "H -2.799 -2.717 -1.068", "H -0.643 -2.872 -2.147", "H 0.293 -1.378 -2.508", "H -1.199 -1.752 -3.443", "H 1.065 -1.104 2.464", "H 0.786 -1.973 3.717", "H -0.316 0.094 3.611", "H -1.063 1.360 3.083", "H -0.876 2.090 1.071", "H -2.313 1.505 1.105"], "intermediate 2": ["O 1.962 -0.585 1.172", "Ge 2.272 1.063 1.813", "O 1.873 1.024 3.529", "O 3.993 1.484 1.638", "Si 1.880 2.000 -2.219", "O 1.344 2.302 0.960", "C -1.589 -0.547 -2.869", "N -1.342 -1.095 -1.495", "C -1.215 0.039 -0.522", "C -2.489 -1.971 -1.093", "C -0.076 -1.898 -1.498", "O -0.199 -1.909 2.316", "O -0.758 0.446 3.700", "O -1.252 2.480 1.882", "H 1.951 -0.605 0.200", "H 0.905 0.819 3.671", "H 4.583 0.809 2.012", "H 2.963 2.793 -2.944", "H 0.756 2.224 -3.225", "H 2.294 0.612 -2.697", "H 1.497 2.248 -0.065", "H -1.674 -1.388 -3.568", "H -2.520 0.031 -2.850", "H -0.746 0.097 -3.145", "H -2.141 0.625 -0.550", "H -1.054 -0.374 0.478", "H -0.361 0.660 -0.816", "H -2.572 -2.791 -1.817", "H -3.404 -1.368 -1.093", "H -2.291 -2.365 -0.089", "H 0.087 -2.292 -0.489", "H 0.751 -1.240 -1.789", "H -0.185 -2.717 -2.218", "H 0.594 -1.514 1.886", "H 0.152 -2.577 2.924", "H -0.692 -0.410 3.217", "H -1.058 1.107 3.032", "H -0.359 2.449 1.461", "H -1.881 2.335 1.161"], "saddle 3": ["O 1.812 -0.857 1.689", "Ge 2.330 0.837 1.329", "O 2.289 1.673 2.888", "O 4.077 0.837 0.951", "Si 2.181 1.122 -2.849", "O 1.346 1.565 0.079", "C -1.753 0.110 -1.831", "N -1.511 -1.176 -1.099", "C -1.515 -0.919 0.378", "C -2.593 -2.156 -1.440", "C -0.182 -1.738 -1.504", "O -0.190 -0.995 3.608", "O -0.346 1.778 3.570", "O -1.014 2.548 0.974", "H 1.516 -1.322 0.890", "H 1.350 1.768 3.206", "H 4.250 0.578 0.032", "H 2.735 -0.245 -3.198", "H 3.241 2.008 -3.471", "H 1.086 1.236 -3.890", "H 1.690 1.395 -1.037", "H -1.748 -0.098 -2.908", "H -2.725 0.509 -1.521", "H -0.952 0.811 -1.575", "H -2.490 -0.504 0.657", "H -1.340 -1.869 0.896", "H -0.716 -0.208 0.609", "H -2.576 -2.331 -2.522", "H -3.557 -1.729 -1.136", "H -2.401 -3.090 -0.898", "H -0.017 -2.673 -0.956", "H 0.594 -1.006 -1.254", "H -0.196 -1.923 -2.585", "H -0.928 -1.505 3.241", "H 0.507 -1.018 2.912", "H -0.678 2.050 2.682", "H -0.443 0.798 3.596", "H -0.974 3.513 0.902", "H -0.159 2.224 0.585"], "the products' complex": ["O 1.183 0.108 0.708", "Ge 1.090 1.707 1.332", "O 2.158 1.964 2.771", "O -0.500 2.300 1.880", "Si 3.880 -1.938 2.204", "O 1.500 2.989 0.132", "C -2.937 -0.013 -2.954", "N -1.829 0.061 -1.947", "C -0.875 1.153 -2.333", "C -2.401 0.354 -0.593", "C -1.099 -1.248 -1.907", "O -0.341 -1.661 1.838", "O -1.900 0.221 3.020", "O 2.564 -0.280 -1.501", "H 4.054 -0.543 2.676", "H 2.935 1.384 2.735", "H -1.030 1.579 2.305", "H 2.556 -2.449 2.634", "H 4.948 -2.786 2.792", "H 3.981 -1.980 0.725", "H 2.264 2.732 -0.408", "H -3.624 -0.813 -2.657", "H -3.457 0.952 -2.969", "H -2.501 -0.228 -3.937", "H -1.424 2.101 -2.359", "H -0.075 1.195 -1.586", "H -0.463 0.920 -3.322", "H -3.092 -0.454 -0.325", "H -2.931 1.312 -0.639", "H -1.578 0.408 0.126", "H -0.295 -1.174 -1.168", "H -0.687 -1.447 -2.903", "H -1.810 -2.033 -1.623", "H 0.214 -2.150 2.463", "H 0.282 -0.989 1.399", "H -1.384 -0.530 2.624", "H -2.787 0.146 2.637", "H 3.361 -0.749 -1.217", "H 2.049 -0.122 -0.652"]}, "run_times": ["search by a learned potential (OrbMol-v2) plus a model of solvation (39 atoms): 1,540 s on 32 vCPUs (AMD EPYC).", "convergence of saddles, with the descents to their ends, by B3LYP-D4 in C-PCM water, in PySCF, 3 runs (39 atoms): 1,762 to 2,181 s each on 16 vCPUs (AMD EPYC, Intel Xeon).", "relaxation of the lowest candidates by B3LYP-D4 in C-PCM water, in PySCF, 4 runs (39 atoms): 1,143 to 1,752 s each on 16 vCPUs (AMD EPYC).", "vibrations by B3LYP-D4 in C-PCM water, in PySCF, 7 runs (39 atoms): 1,514 to 2,676 s each on 32 vCPUs (AMD EPYC, Intel Xeon).", "search by a learned potential (OrbMol-v2) plus a model of solvation, 2 runs (11 to 28 atoms): 84 to 2,044 s each on 16 vCPUs (AMD EPYC).", "relaxation of the lowest candidates by B3LYP-D4 in C-PCM water, in PySCF, 4 runs (3 to 11 atoms): 15 to 108 s each on 4 vCPUs (AMD EPYC, Intel Xeon).", "vibrations by B3LYP-D4 in C-PCM water, in PySCF, 4 runs (3 to 11 atoms): 7 to 236 s each on 4 vCPUs (AMD EPYC).", "relaxation of the lowest candidates by B3LYP-D4 in C-PCM water, in PySCF (28 atoms): 419 s on 8 vCPUs (AMD EPYC).", "vibrations by B3LYP-D4 in C-PCM water, in PySCF (28 atoms): 659 s on 16 vCPUs (AMD EPYC).", "search by a learned potential (OrbMol-v2) plus a model of solvation, 3 runs (3 to 9 atoms): 10 to 198 s each on 4 vCPUs (AMD EPYC, Intel Xeon).", "def2-TZVPD single points in PySCF, in four functionals in SMD water, and in ωB97M-V also in C-PCM and a vacuum, 7 runs (39 atoms): 1,553 to 1,805 s each on 8 vCPUs (AMD EPYC, Intel Xeon).", "def2-TZVPD single points in PySCF, in four functionals in SMD water, and in ωB97M-V also in C-PCM and a vacuum, 5 runs (3 to 28 atoms): 18 to 758 s each on 4 vCPUs (AMD EPYC)."]}